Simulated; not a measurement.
{"formula": "Ca2FeO4", "space_group": "Pbam", "property": "Bader charges", "method": {"name": "r²SCAN+U (U = 2.5 eV on Fe), with Bader's analysis of the density", "program": "our DFT code", "known_error": "In our tests on over 100 crystals, our DFT code's and VASP's mean charges of an element differed by 0.01 e in the median, and by about 0.3 e at most, in perchlorates, where our DFT code's match a calculation with all the electrons."}, "notes": ["A Bader charge is not an oxidation state: in a salt it's usually smaller, and in an alloy it also counts how the atoms share the space.", "Our own script averages the atoms' charges, and gives any maximum of the density on a bond between two like atoms of a non-metal or metalloid to those atoms.", "Electrons between the atoms, as in an electride, count as an atom's unless the density has a maximum there.", "The remaining notes are on the crystal's structure and ground state.", "r²SCAN+U can choose the wrong magnetic order, or give one to a crystal that really has none."], "caution": "The crystal's structure or ground state is in some doubt; see the notes after the results.", "values": {"mean_charges_e": {"Ca": 1.56, "Fe": 1.93, "O": -1.26}, "mean_basin_volumes_Å3": {"Ca": 11.3, "Fe": 7.5, "O": 13.4}}, "structure": {"cell": {"a": 5.728, "b": 9.077, "c": 3.215}, "sites": [["Ca", "4g", 0.0877, 0.3184, 0], ["Fe", "2b", 0, 0, 0.5], ["O", "4g", 0.2209, 0.0534, 0], ["O", "4h", 0.12, 0.8142, 0.5]], "relaxed_in": "r²SCAN+U (U = 2.5 eV on Fe)", "starting_structure": "a calculated one from the Open Quantum Materials Database"}, "ground_state": {"method": "r²SCAN+U", "program": "our DFT code", "energy_above_hull_meV_per_atom": 34, "magnetic_order": "ferromagnetic", "kind_of_order_is_decided_in_this_method": false}, "notes_on_the_results": {"notes": ["The remaining notes are on the crystal's structure and ground state.", "Another structure of this formula, one built by analogy in space group Pbca, lies 33 meV per atom below the crystal.", "The magnetic order is undecided, since the lowest states are too close to rank with confidence.", "The gap depends on the order: in r²SCAN+U and on the same k-points, another state, with opposed spins and no net moment, has a gap of 0.28 eV.", "The crystal comes out as a metal with its U, which suits insulators: a U favours moments, and an order of charges or orbitals that would open a gap can be missed."]}, "run_times": {"this_property": ["Our DFT code, r²SCAN+U single point with Bader charges (14 atoms, 528 k-points, spin-polarised): 49 s on 16 vCPUs (Intel Xeon)."]}}